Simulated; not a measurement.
{"formula": "AlPO4", "space_group": "R-3", "property": "elastic stiffness", "method": {"name": "r²SCAN, from the stresses under strains of about 1% with the atoms relaxed, at 0 K", "program": "dft", "known_error": "In our tests of r²SCAN on semiconductors and insulators without moments, the bulk modulus was typically 6% from the measured one (167 crystals), and the shear modulus 4%, mostly too high (57)."}, "notes": ["The constants are the independent ones, in Voigt's notation, with x along a and y in the plane of a and b.", "The first three moduli are a polycrystal's, as Hill's means of Reuss's and Voigt's bounds, and they give the sound speeds and the Debye temperature. The hydrostatic bulk modulus is a single crystal's, in the limit of zero pressure. The minimum conductivity is Cahill's estimate of what vibrations alone would carry in the same solid fully disordered, at high temperature, and isn't the crystal's.", "An elastically stable crystal can still have unstable vibrations.", "The remaining notes are on the crystal's structure and ground state.", "The gap in r²SCAN is typically 20 to 30% too narrow, by our tests."], "caution": "Some of these results are doubtful; see the notes after them.", "values": {"bulk_modulus_GPa": 18.4, "shear_modulus_GPa": 13.3, "young_modulus_GPa": 32.1, "poisson_ratio": 0.21, "elastically_stable": true, "elastic_constants_GPa": {"C11": 41.6, "C12": 20.7, "C13": -2.8, "C33": 52.9, "C44": 19.9, "C14": 8.7, "C15": -4.9}, "density_g_per_cm3": 1.93, "hydrostatic_bulk_modulus_GPa": 18.3, "bulk_modulus_bounds_GPa": [18.3, 18.5], "shear_modulus_bounds_GPa": [8.4, 18.1], "universal_anisotropy_index": 5.8, "bulk_over_shear_modulus": 1.39, "young_moduli_along_x_y_z_GPa": [18.5, 18.5, 52.6], "linear_compressibilities_along_x_y_z_per_TPa": [17.0, 17.0, 20.7], "longitudinal_sound_speed_km_per_s": 4.33, "transverse_sound_speed_km_per_s": 2.62, "mean_sound_speed_km_per_s": 2.9, "debye_temperature_K": 332, "minimum_lattice_thermal_conductivity_W_per_m_K": 0.79}, "measured": ["Measured on AlPO4 (α-quartz type, P3121): Debye temperature 492.5 K (298 K, from elastic constants, ultrasonic pulse).", "Measured on AlPO4 (α-quartz type, P3121): Poisson's ratio 0.09 (298 K, Hill average from single-crystal constants, ultrasonic pulse).", "Measured on AlPO4 (phase not stated): bulk modulus 36 GPa.", "Measured on AlPO4 (berlinite, P3121): bulk modulus 29.3 GPa (298 K, adiabatic, constant electric field).", "Measured on AlPO4 (phase not stated): density 2.56 g/cm³ (specific gravity).", "Measured on AlPO4 (berlinite, P3121): density 2.64 g/cm³.", "Measured on AlPO4 (berlinite, P3121): density 2.62 g/cm³ (298 K).", "Measured on AlPO4 (α-quartz type, P3121): longitudinal speed of sound 5.29 km/s (298 K, Hill average from single-crystal constants, ultrasonic pulse).", "Measured on AlPO4 (α-quartz type, P3121): shear modulus 33.02 GPa (298 K, Hill average from single-crystal constants, ultrasonic pulse).", "Measured on AlPO4 (berlinite, P3121): shear modulus 33 GPa (298 K, isotropic average, constant electric field).", "Measured on AlPO4 (α-quartz type, P3121): transverse speed of sound 3.55 km/s (298 K, Hill average from single-crystal constants, ultrasonic pulse)."], "structure": {"cell": {"a": 20.885, "c": 5.011}, "sites": [["Al", "18f", 0.0493, 0.2479, 0.3056], ["P", "18f", 0.0505, 0.8049, 0.2091], ["O", "18f", 0.0095, 0.5847, 0.9859], ["O", "18f", 0.0119, 0.2037, 0.608], ["O", "18f", 0.0209, 0.7791, 0.9282], ["O", "18f", 0.1086, 0.5559, 0.8633]], "relaxed_in": "r²SCAN", "starting_structure": "a calculated one from the Materials Project"}, "ground_state": {"method": "r²SCAN", "program": "dft", "energy_above_hull_meV_per_atom": 15, "magnetic_order": "none"}, "notes_on_the_results": {"notes": ["The crystal is so anisotropic that its polycrystal's shear modulus, and what follows from that, is only a rough guide.", "The remaining notes are on the crystal's structure and ground state.", "The crystal lies 15 meV per atom above another structure of this formula, a measured one (COD 9010367) in space group P3_121."]}, "run_times": {"this_property": ["r²SCAN relaxation in a fixed cell for the elastic constants, 5 runs (36 atoms, 54 k-points): from 23 s (4 steps) to 2.0 min (8 steps) on 16 vCPUs, summing to 5.8 min."]}}